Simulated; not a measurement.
{"formula": "Cs2ZnGe3S8", "space_group": "P2_1/c", "property": "the gap and the moments in HISS, a hybrid with two range separations", "method": {"name": "a middle-range hybrid, starting from the crystal as relaxed in r²SCAN+rVV10", "program": "dft", "run_in": "HISS", "in_general": "HISS has exact exchange only at middle range (Lucero et al., 2012). Spin–orbit coupling and zero-point motion are left out. Allowing for those, in our tests it usually beat HSE06 in main-group semiconductors above 1.5 eV (tetrahedral ones mostly within 0.3), copper and silver halides, and wide-gap ionic crystals, though there it stays too narrow. Narrower gaps were too wide, and transition-metal oxides' by up to 3 eV. The DFT code gives the levels and the moments, and our own scripts find the band edges among them.", "caveats": ["The authors of HISS fitted its three parameters partly to the band gaps of a small set of solids, and this crystal may have been among them."]}, "notes": ["The DFT code calculated the crystal as relaxed in r²SCAN+rVV10, with no atom moved, in HISS, which has exact exchange only at middle range, on PBE: at most 36%, where two electrons are 0.8 Å apart, and none where they meet or are far apart."], "structure": {"cell": {"a": 7.254, "b": 16.974, "c": 15.147, "beta": 125.58}, "sites": [["Cs", "4e", 0.1738, 0.0588, 0.3909], ["Cs", "4e", 0.2118, 0.6523, 0.4404], ["Zn", "4e", 0.1977, 0.1462, 0.7375], ["Ge", "4e", 0.3107, 0.6467, 0.7697], ["Ge", "4e", 0.4689, 0.0217, 0.1966], ["Ge", "4e", 0.4718, 0.6843, 0.207], ["S", "4e", 0.1984, 0.6453, 0.8757], ["S", "4e", 0.1578, 0.5433, 0.6508], ["S", "4e", 0.157, 0.7501, 0.1521], ["S", "4e", 0.3261, 0.0333, 0.8474], ["S", "4e", 0.317, 0.2358, 0.3357], ["S", "4e", 0.3515, 0.1417, 0.12], ["S", "4e", 0.3463, 0.5638, 0.1297], ["S", "4e", 0.32, 0.1483, 0.6264]], "relaxed_in": "r²SCAN+rVV10", "starting_structure": "a calculated one from the Open Quantum Materials Database"}, "values": {"band_gap_by_HISS_in_eV": 3.66, "excess_of_the_least_direct_gap_over_the_band_gap_by_HISS_in_eV": 0.08}, "notes_on_the_results": {"notes": ["Band gap (HISS): 3.66 eV, indirect, from a point near k = (0.5, 0, −0.72) to Γ. The least direct gap is 3.74 eV, at Γ. r²SCAN+rVV10's own gap is 2.41 eV, and its least direct gap is 2.47 eV. Here k is in the reciprocal axes of the conventional cell."]}, "run_times": {"this_calculation": ["HISS single point with band energies (56 atoms, 4 k-points, bands at 7 k-points): 64 min on 32 vCPUs (AMD EPYC)."]}}